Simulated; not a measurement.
{"formula": "IrAs3", "space_group": "Im-3", "property": "point defect", "of": {"defect": "C on As's site"}, "method": {"name": "HSE06 supercell at one k-point, with the atoms held where r²SCAN left them after a search in PBEsol, and corrected for its size", "program": "VASP 6.6.1, with our DFT code for the band gap and the permittivities, and pydefect 0.10.1 for the correction", "known_error": "Only two deep acceptors' levels were checked, which were 0.06 and 0.13 eV deeper than measured."}, "notes": ["Charges from +1 to −1 were calculated, in a supercell of 64 atoms whose images lie 12.0 Å apart. There, at one mean-value k-point, away from Γ, VASP relaxed eight defect structures with PBEsol, and then, with r²SCAN, the best at each charge that the defect held. A relaxation stops, often at its first step in the second functional, once it is predicted to gain under 4 meV more in the first or 8 meV in the second, and that gain is counted. One that runs out of steps may have up to 50 meV left. The size correction (after Kumagai and Oba) uses a static permittivity of 18.9, from our DFT code's perturbation theory with r²SCAN. That functional gives this crystal a direct gap of only 0.39 eV, so the permittivity is a rough one, from a coarse k-mesh that avoids the points of high symmetry.", "This method can miss carriers that trap themselves on low-spin Co in its oxides, so it may miss one on Ir here, and a shallow level may in truth be deep.", "Only the nearest neighbours are listed, so longer bonds may be left out.", "A shallow level's depth isn't the hybrid's own, since the model takes its mass and permittivity from the study in r²SCAN."], "caution": "Some of these results are doubtful; see the notes after them.", "structure": {"cell": {"a": 8.514}, "sites": [["Ir", "8c", 0.25, 0.25, 0.25], ["As", "24g", 0, 0.1451, 0.3479]], "relaxed_in": "r²SCAN", "starting_structure": "a measured one from the Crystallography Open Database"}, "values": {"host_band_gap_eV": 0.75, "stable_charges": [0, -1], "transition_levels": [{"charges": "0/-1", "above_valence_band_eV": 0.0, "below_conduction_band_eV": 0.75, "kind": "shallow acceptor"}]}, "ground_state": {"method": "r²SCAN", "program": "our DFT code", "energy_above_hull_meV_per_atom": 0, "magnetic_order": "none"}, "notes_on_the_results": {"notes": ["VASP then ran HSE06 on two of the defect's structures and on the perfect cell, with the atoms held. Those are the states that were stable in r²SCAN or might become so, and the hybrid hasn't tested any other charge. The valence-band top is the perfect cell's highest level, moved by r²SCAN's step from its k-point to the true top, and the gap of 0.8 eV is HSE06's by our DFT code. These values leave out spin–orbit coupling, which widens the ground state's gap by 0.03 eV.", "As the Fermi level rises through the gap, the defect's charge goes from 0 to −1. (0/−1) is shallow: no deeper state of its hole was found, and a hydrogen-like model with a calculated band mass of 0.089 free-electron masses binds it by under 0.01 eV. No positive state was found to be stable in the gap.", "Counting from the valence-band top, the study from r²SCAN's energies, in the same gap, has (0/−1) shallow, under 0.01 eV from the valence-band top by a hydrogen-like model.", "At a charge of −1, it has 2 As at 2.18 to 2.38 Å and 2 Ir at 2.28 Å, where As had 2 Ir at 2.45 Å and 2 As at 2.47 to 2.59 Å.", "In HSE06 some of the charge is in a band at a charge of 0, so that state is left out.", "These further numbers aren't settled. A state at a charge of 0 isn't counted, since some of the charge is in a band. If it is counted, then by HSE06's own states, at 0 and −1, (0/−1) lies 0.73 eV inside the valence band. The energy of so spread a hole depends on the cell. At its one k-point, the perfect crystal's highest filled level lies 1.03 eV below the valence-band top, and the hole gains up to 0.11 eV by exchange with itself.", "The remaining notes are on the crystal's structure and ground state.", "In r²SCAN, a gap as narrow as this crystal's is often half the real one, or less."]}, "run_times": {"this_property": ["Our DFT code, r²SCAN single point (16 atoms, 3×3×3 k-mesh): 6 s on 4 vCPUs (AMD EPYC).", "Our DFT code, HSE06 single point (16 atoms, 4×4×4 k-mesh): 39 s on 16 vCPUs (AMD EPYC).", "Our DFT code, r²SCAN single point with band energies (16 atoms, 4×4×4 k-mesh, bands at 4 k-points): 13 s on 4 vCPUs (AMD EPYC).", "Our DFT code, r²SCAN DFPT permittivity and Born charges with their ground state (16 atoms, 3×3×3 k-mesh): 4.1 min on 16 vCPUs (AMD EPYC).", "Our DFT code, r²SCAN DFPT Γ-point phonons with their ground state (16 atoms, 3×3×3 k-mesh): 8.6 min on 16 vCPUs (AMD EPYC).", "pydefect, finite-size charge corrections, 8 runs: 2 to 3 s each on 4 vCPUs (Intel Xeon), summing to 18 s.", "Its runs, timed or not, include those on the perfect crystal, and the semilocal search for the defect's structures."]}}